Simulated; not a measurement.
{"formula": "Ca2YAgSe4", "space_group": "P2/m", "property": "lattice thermal conductivity", "of": {"temperature_K": 300}, "method": {"name": "the phonons' Boltzmann equation with three-phonon, four-phonon and isotope scattering, and wave-like tunnelling between branches, on forces from r²SCAN+rVV10", "program": "The DFT code, phono3py 4.13 and FourPhonon 1.3, with our own scripts for the force constants", "known_error": "In our tests near 300 K, some in PBEsol, crystals that were too anharmonic for this method or had imaginary modes came out at 0.3 to 4 times the measured value."}, "notes": ["The crystal is taken as perfectly ordered, and any mixing of its elements on one kind of site, as in a solid solution, would usually lower the conductivity, and greatly if their masses differ widely.", "An element's sites are numbered in the order in which the structure lists them.", "Wavevectors q are in the reciprocal axes of the conventional cell.", "The remaining notes are on the crystal's structure and ground state.", "r²SCAN+rVV10 puts Cu's and Ag's filled d levels too high, so such a compound's gap is typically 0.6 to 1.1 eV too narrow, and can close."], "caution": "Some of these results are doubtful; see the notes after them.", "values": {"conductivity_W_per_m_K": null}, "structure": {"cell": {"a": 7.12, "b": 4.143, "c": 7.123, "beta": 109.55}, "sites": [["Ag", "1a", 0, 0, 0], ["Ca", "1e", 0.5, 0.5, 0], ["Ca", "1g", 0.5, 0, 0.5], ["Y", "1f", 0, 0.5, 0.5], ["Se", "2m", 0.2449, 0, 0.7426], ["Se", "2n", 0.243, 0.5, 0.2522]], "relaxed_in": "r²SCAN+rVV10", "starting_structure": "a calculated one from the Alexandria database"}, "ground_state": {"method": "r²SCAN+rVV10", "program": "dft", "energy_above_hull_meV_per_atom": 49, "magnetic_order": "none"}, "notes_on_the_results": {"notes": ["The conductivity isn't settled, since at 300 K the calculated widths of its phonons are on average 16.5% of their frequencies, counting none as over 100%, and we trust this perturbation theory only up to 8%. Without four-phonon scattering, whose calculated rates are unsure once they are so high, the mean width would be 7.9%. The fitted force constants give no imaginary phonon.", "The solution itself came to 0.72 W/(m K), as a mean over directions. That and the figures below may be far off, and count as no values. In our tests, crystals that were too anharmonic mostly came out at 0.4 to 0.9 times their measured conductivities, but CuI at 4 times. The force constants were fitted to the forces in 178 randomly displaced supercells, with Born charges found by perturbation theory with r²SCAN.", "By direction, the solution came to 0.74 W/(m K) along a, 0.79 along b and 0.64 along c, and its principal values are 0.62, 0.74 and 0.79. The lowest lies 7° from the normal to a and b.", "The heat capacity is 1.61 MJ/(m³ K). In displacements as large as classical thermal motion's, the cubic forces are 20% of the harmonic ones. The strongest bonds set that figure, which says little of a loosely held atom. Over all the modes, most of which carry little heat, the phonons' widths are on average 16.5% of their frequencies, and would be 7.9% without four-phonon scattering. Four-phonon collisions make 29% of the scattering of those that carry the heat.", "Half of the heat is carried by phonons below 125 cm⁻¹, and nine tenths below 220, in a spectrum that reaches 270. Half is carried by free paths of over 1.4 nm, in modes that hold 9.8% of the heat capacity. Half is carried by phonons that are faster than 1.5 km/s, and half by those that live longer than 1.1 ps. These medians follow whichever modes still carry the heat, so more scattering can raise them.", "By frequency, in steps of 25 cm⁻¹ from zero, the shares of the heat are 11, 4, 15, 10, 9, 15, 13, 7, 7 and 7%, with 2% above 250. By branch, counted from the lowest at each wavevector, the first 6 carry 5, 5, 3, 11, 5 and 5%, and the other 18 together 65%.", "These are the 8 modes with the largest shares of the heat on this mesh of 1,377 wavevectors, each with its number of equivalent wavevectors, its frequency, speed and lifetime, and their joint share: branch 3 at q = (0, 0, 1/9), ×2, 23 cm⁻¹, 3.8 km/s, 6.2 ps, 1.2%; branch 2 at q = (0, 0, 1/9), ×2, 14 cm⁻¹, 2.5 km/s, 11 ps, 0.8%; branch 3 at q = (1/9, 0, 0), ×2, 24 cm⁻¹, 3.8 km/s, 4.3 ps, 0.8%; branch 2 at q = (1/9, 0, −1/9), ×2, 14 cm⁻¹, 2.0 km/s, 16 ps, 0.8%; branch 1 at q = (1/9, 0, 0), ×2, 14 cm⁻¹, 2.5 km/s, 9.2 ps, 0.7%; branch 2 at q = (0, 1/17, 1/9), ×4, 18 cm⁻¹, 2.6 km/s, 4.8 ps, 0.7%; branch 1 at q = (1/9, 1/17, 0), ×4, 16 cm⁻¹, 2.0 km/s, 7.8 ps, 0.7%; branch 1 at q = (0, 1/17, 0), ×2, 10 cm⁻¹, 2.1 km/s, 13 ps, 0.7%. The modes nearest Γ also stand for the longer waves that the mesh misses, so their shares, and those of the lowest frequencies, depend on the mesh. The four-phonon rates are sampled at random, so the lifetime and share of a mode that is scattered mostly that way can be far off.", "It would be 41% higher without four-phonon scattering, 1% higher with one isotope of each element, and the same by relaxation times, which treat every collision as resisting the flow. Tunnelling between modes gives 38% of it, or 0.27 W/(m K), which is left out of the shares of the heat above. Our own correction for the longest sound waves, which phono3py's mesh samples poorly, gives 2% of the conductivity. In grains of 100 nm, whose walls scatter every phonon, it is 0.70 W/(m K), or 97% as much. That includes 0.27 W/(m K) of tunnelling, which was calculated again with the walls' scattering added to the modes' widths. Of the heat in those grains, tunnelling aside, half is carried below 127 cm⁻¹ and nine tenths below 221, and the lowest three branches carry 12%. With tunnelling, the conductivity within such a grain is 0.72 W/(m K) along a, 0.78 along b and 0.63 along c. Tunnelling isn't calculated again for the mean values without four-phonon scattering and with one isotope of each element, but is held at 0.27 W/(m K).", "By the fitted force constants, the lowest optical mode at Γ is 31 cm⁻¹, moving the atoms mostly along b, with 72% of its kinetic energy on Ag and 15% on Se (15% on Se1); and the lowest mode of the waves that double the cell, at q = (1/2, 1/2, 1/2), is 22 cm⁻¹, with 89% of its kinetic energy on Ag. Under 40 cm⁻¹ the fit can be off by tens of cm⁻¹, and can hide a weak instability. A mode can be low because its atoms are heavy, so these shares needn't show which atom is held most loosely.", "At 300 K its phonons are strongly damped. Heat then also shifts their frequencies, which is left out, and can change the value by a third or more.", "A separate calculation of its harmonic spectrum, by frozen waves, found no imaginary mode at its own wavevectors."]}, "run_times": {"this_property": ["Drawing of randomly displaced supercells: 1 s on 4 vCPUs (AMD EPYC).", "r²SCAN+rVV10 single point, 132 runs: from 8 s (32 atoms, 2×2×2 k-mesh) to 42 s (40 atoms, 32 k-points) on 16 vCPUs (AMD EPYC), summing to 29 min.", "r²SCAN+rVV10 single point, 50 runs: from 15 s (24 atoms, 2×2×2 k-mesh) to 31 s (24 atoms, 12 k-points) on 4 vCPUs (AMD EPYC), summing to 18 min.", "r²SCAN DFPT permittivity and Born charges with their ground state (8 atoms, 80 k-points, further k-points of its own for the field's response): 36 s on 16 vCPUs (AMD EPYC).", "phono3py and FourPhonon, phonon Boltzmann transport with three-phonon scattering and randomly sampled four-phonon processes, after a fit of force constants to given forces (8 atoms, 1,377 three-phonon q-points): 5.9 min on 16 vCPUs (AMD EPYC).", "Together these used 11 vCPU-hours."]}}